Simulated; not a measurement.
{"formula": "Ta5Pt", "space_group": "C2/m", "property": "relaxed structure and formation energy", "method": {"name": "r²SCAN", "program": "dft", "known_error": "On alloys and other crystals with few anions or none in our tests, it missed measured formation enthalpies by 0.05 eV per atom and volumes by 1.5% on average. Its competing phases and elements may have used any of our builds. Put on one zero, their energies agreed within 0.13 meV per atom in nine of ten, but about one magnetic run in fifty ended in another state."}, "notes": ["A learned potential took the relaxation's first steps, and DFT finished it. No distortion of lower symmetry was looked for, except any that an order of spins or orbitals brings, so the crystal may be unstable against one.", "The values with spin–orbit coupling rest on a further run, with no atom moved. All the others leave it out.", "The hull is built from a list of measured and predicted phases of these elements, in the same method. Most of those were relaxed by a learned potential and then loosely by DFT, which in a few left the potential's cell as it was.", "In our tests the cohesive energies of 22 transition metals missed by 0.4 eV per atom on average, and a compound carries its elements' errors in proportion.", "The states at the Fermi level are averaged over about 0.1 eV.", "A label such as Ta1 counts that element's sites, in the structure's order.", "The formation energy is relative to bcc Ta and fcc Pt.", "Our list of phases has no other structure of this formula, so none was compared."], "values": {"formation_energy_eV_per_atom": -0.299, "energy_above_hull_meV_per_atom": 41, "cohesive_energy_eV_per_atom": 7.88, "band_gap_eV": 0.0, "states_at_fermi_level_per_eV_per_atom": 0.61, "unenhanced_sommerfeld_coefficient_mJ_per_K2_per_mol_of_atoms": 1.44, "density_g_per_cm3": 17.44, "volume_Å3_per_atom": 17.45, "magnetic_order": "none", "formation_energy_with_spin_orbit_eV_per_atom": -0.305, "band_gap_with_spin_orbit_eV": 0.0, "states_at_fermi_level_with_spin_orbit_per_eV_per_atom": 0.6, "dimensions_of_bonding": 3, "is_polar": false, "nearest_neighbours_Å": {"Ta–Pt": 2.82, "Ta–Ta": 2.82}, "neighbours": {"Ta1": "12 Ta (8 at 2.82 to 2.83 and 4 at 3.25 to 3.38 Å) and 2 Pt at 3.20 Å", "Ta2": "11 Ta at 2.82 to 3.38 Å and 3 Pt (2 at 2.85 and 1 at 3.22 Å)", "Ta3": "2 Pt at 2.82 Å and 12 Ta at 2.83 to 3.38 Å", "Pt": "12 Ta (8 at 2.82 to 2.85 and 4 at 3.20 to 3.22 Å)"}, "shortest_distances_of_other_pairs_Å": {"Pt–Pt": 3.38}, "lowest_mixture_of_other_formulas": [{"formula": "Ta13Pt3", "space_group": "Pmmm", "share_of_atoms": 0.889, "formation_energy_eV_per_atom": -0.381, "structure_is_from": "our own calculations"}, {"formula": "Ta", "space_group": "P-42_1m", "share_of_atoms": 0.111, "formation_energy_eV_per_atom": -0.01, "lies_below_the_elements_reference": true, "structure_is_from": "the Materials Project"}], "energy_above_that_mixture_meV_per_atom": 41}, "structure": {"cell": {"a": 10.243, "b": 3.375, "c": 6.396, "beta": 108.74}, "sites": [["Ta", "2a", 0, 0, 0], ["Ta", "4i", 0.3319, 0, 0.6677], ["Ta", "4i", 0.335, 0, 0.166], ["Pt", "2c", 0, 0, 0.5]], "relaxed_in": "r²SCAN", "before_relaxation": {"source": "a calculated one from the Alexandria database", "space_group": "C2/m", "cell": {"a": 10.27, "b": 3.395, "c": 6.434, "beta": 108.64}, "sites": [["Ta", "2a", 0, 0, 0], ["Ta", "4i", 0.3316, 0, 0.668], ["Ta", "4i", 0.335, 0, 0.1656], ["Pt", "2c", 0, 0, 0.5]]}}, "notes_on_the_results": {"notes": ["The relaxed crystal is itself among the listed phases, one from Alexandria.", "No lower state came from starting with parallel spins."]}, "run_times": {"relaxation_and_ground_state": ["The learned potential PET-MAD, first guess at the structure, which DFT may not use (6 atoms): 13 s on 4 vCPUs (AMD EPYC).", "r²SCAN single point, 5 runs (6 atoms): from 7 s (384 k-points, light settings) to 18 s (972 k-points) on 4 vCPUs, summing to 59 s.", "r²SCAN relaxation (6 atoms, 432 k-points, 6 steps): 27 s on 4 vCPUs (Intel Xeon 6975P-C).", "r²SCAN relaxation (6 atoms, 972 k-points, 4 steps): 3 s on one H100 GPU.", "r²SCAN single point with band energies (6 atoms, 480 k-points, bands at 577 k-points): 29 s on 4 vCPUs (Intel Xeon 6975P-C).", "r²SCAN single point with density of states (6 atoms, 225 k-points, 1,800-point k-mesh for the density of states): 6 s on 16 vCPUs (AMD EPYC).", "r²SCAN+SOC single point with density of states (6 atoms, 225 k-points, 1,800-point k-mesh for the density of states): 17 s on 16 vCPUs (AMD EPYC).", "Together these used 15 vCPU-minutes and 3 s of an H100."]}}